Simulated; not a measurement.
{"material": "amorphous Sb₁₇Sn₅Se₇₈", "nominal_atomic_percent": {"Sb": 17.0, "Se": 78.0, "Sn": 5.0}, "how_its_cells_were_made": "A learned potential (a NEP) cooled 6 melts of about 100 atoms (starting temperature 1200 K) at 0.7 K/ps, under 0.3 GPa, and another, PET-MAD, annealed them. VASP, in r²SCAN+rVV10 without spin, then relaxed each glass's atoms and volume at 0 K. The melts were cooled under a load, which was chosen to bring six trial glasses near their measured densities. So fast a quench leaves more disorder than a real glass has, and the composition may really crystallise or unmix.", "cell": "Number 6 of 6. One cell's values scatter about the glass's.", "atoms_in_the_cell": {"Sb": 16, "Se": 76, "Sn": 5}, "structure": {"method": "A learned potential's quench, last relaxed in r²SCAN+rVV10 by our DFT code.", "cubic_cell_side_angstrom": 14.45, "positions_angstrom": {"Sb": [[3.68, 4.76, 12.18], [3.46, 11.03, 10.6], [14.29, 11.91, 10.99], [8.71, 11.78, 2.03], [6.93, 2.29, 3.55], [10.95, 3.88, 1.55], [8.06, 5.87, 2.34], [6.83, 13.03, 12.91], [9.29, 8.58, 4.96], [6.51, 11.04, 5.14], [0.19, 0.96, 12.99], [8.67, 0.82, 10.25], [12.66, 1.0, 9.49], [3.22, 0.22, 3.25], [3.07, 7.71, 0.46], [3.12, 9.34, 3.94]], "Se": [[1.6, 6.64, 8.57], [5.03, 1.91, 5.4], [3.25, 8.51, 11.29], [4.25, 12.02, 5.92], [10.6, 5.21, 12.46], [12.23, 14.11, 2.4], [14.39, 6.07, 12.76], [9.11, 9.37, 7.49], [1.39, 11.07, 8.98], [6.53, 2.38, 9.66], [13.1, 1.46, 3.65], [8.57, 4.42, 4.6], [11.64, 10.29, 13.35], [8.27, 9.32, 1.31], [1.36, 9.0, 5.89], [12.86, 7.06, 11.32], [5.83, 3.56, 13.05], [9.18, 8.29, 10.98], [4.48, 14.2, 12.68], [4.49, 4.33, 8.26], [14.0, 11.56, 3.83], [2.43, 4.37, 0.07], [12.23, 9.97, 1.24], [3.49, 14.3, 8.61], [10.46, 0.03, 5.09], [12.34, 9.35, 8.98], [3.91, 10.17, 0.96], [10.59, 3.27, 4.09], [11.87, 8.57, 5.41], [14.28, 9.0, 0.75], [5.22, 7.57, 10.36], [6.97, 10.1, 8.18], [10.47, 0.6, 1.17], [10.0, 10.94, 4.15], [5.17, 0.84, 1.54], [7.75, 13.66, 7.23], [12.41, 2.15, 12.57], [7.91, 6.16, 8.13], [0.19, 2.66, 2.28], [5.52, 6.91, 14.31], [14.22, 8.86, 10.33], [7.36, 13.04, 10.4], [9.57, 4.68, 8.87], [2.6, 2.8, 10.88], [13.46, 14.19, 7.27], [1.51, 13.95, 1.44], [9.62, 7.3, 13.05], [9.93, 11.85, 13.38], [5.38, 4.35, 3.01], [10.56, 6.43, 1.95], [0.52, 0.12, 10.45], [2.14, 2.61, 3.57], [5.34, 8.35, 8.15], [2.71, 6.99, 2.94], [8.99, 4.17, 11.11], [13.79, 6.68, 0.5], [6.31, 12.35, 2.85], [8.41, 3.66, 0.99], [14.37, 4.87, 9.24], [8.88, 1.15, 6.5], [12.56, 6.86, 6.86], [10.65, 10.1, 10.5], [6.31, 10.51, 12.15], [13.36, 3.4, 6.15], [13.82, 5.51, 5.34], [6.39, 4.75, 6.97], [11.22, 13.52, 10.39], [1.86, 11.62, 12.57], [0.57, 3.13, 7.88], [8.69, 1.07, 12.82], [0.69, 11.26, 5.86], [11.58, 13.02, 6.54], [1.29, 11.74, 2.24], [13.51, 13.18, 13.66], [2.87, 5.61, 7.0], [5.53, 8.67, 4.75]], "Sn": [[4.55, 1.14, 10.56], [6.11, 9.39, 14.4], [11.11, 14.27, 13.07], [5.26, 14.22, 6.8], [4.6, 3.26, 0.81]]}}, "density": {"method": "The volume that VASP's r²SCAN+rVV10 gave after the learned potential's quench.", "known_error": "It was about 4% under the measured density in 32 chalcogenide glasses and films.", "g_per_cm3": 4.7}, "thermal_conductivity": {"method": "Calculated by the harmonic theory of Allen and Feldman, in r²SCAN+rVV10 without spin, by our plane-wave PAW DFT code. That relaxed the cell's atoms again at its volume, to 0.003 eV/Å, and found its force constants by perturbation theory, at 300 eV and Γ. They were interpolated to 4×4×4 wavevectors, with the long-ranged forces of the Born charges. A mode's diffusivity sums its couplings to the others by the heat flux, and we gave that sum's delta function a Gaussian's standard deviation of 0.35 meV, which is four spacings of the lower half of the modes. The modes have Bose–Einstein statistics, and the structure is frozen at every temperature. Anharmonicity, the long free paths of sound waves, any electrons' heat and a film's interfaces are left out.", "known_error": "It usually reads low, and it failed its check on changes. For about 35 chalcogenide glasses and films at room temperature, it gave a median of about 0.75 of the measured value, and 0.6 to 1.15 for eight in ten. Most bulk selenides read about 0.7, as did Ge₂Sb₂Te₅, the best-measured film, while one laboratory's films and two Te-rich glasses mostly read high. It followed the changes among bulk Ge–Ga–Se glasses, but among like tellurides it did worse than assuming none. Other temperatures are unchecked, and many such glasses soften or crystallise below 600 K.", "at_300_k_w_per_m_k": 0.125, "along_x_y_and_z_at_300_k_w_per_m_k": [0.136, 0.112, 0.126], "by_temperature_w_per_m_k": {"100 K": 0.115, "150 K": 0.12, "200 K": 0.123, "250 K": 0.124, "300 K": 0.125, "400 K": 0.126, "500 K": 0.126, "600 K": 0.126}}, "run_times": ["r²SCAN+rVV10 relaxation, perturbation theory with a field and Allen–Feldman sums in our DFT code (97 atoms): 1,163 s on 16 vCPUs (AMD EPYC)."]}